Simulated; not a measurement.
{"formula": "Cs2Co3ScF12", "space_group": "P-1", "property": "refractive index and optical absorption", "method": {"name": "r²SCAN+U by independent particles, moved to HSE06's gap, without excitons, local fields, phonons or spin–orbit coupling", "program": "dft", "known_error": "We have no test on magnets, and in our tests on 54 other crystals with direct gaps over 1.2 eV, it missed the refractive index measured below the gap by 3% on average."}, "notes": ["HSE06 can hold up moments and open a false gap in a compound that is really a metal, as many with one d electron or a mixed valence are.", "The onsets share the error of HSE06's gap. In our tests on 44 magnetic insulators of 3d metals, HSE06 missed the measured gap, mostly an edge of absorption, by 0.7 eV on average, and was usually too wide.", "Coordinates of k are in the reciprocal axes of the conventional cell.", "The remaining notes are on the crystal's structure and ground state.", "In our tests on five chlorides and bromides, the gap in r²SCAN with a U was up to 1.5 eV too narrow. We have tested no fluoride, whose gap may be several eV too narrow.", "r²SCAN+U can choose the wrong magnetic order, or give one to a crystal that really has none.", "With a U, an order of the d orbitals can distort a crystal far more than it really does."], "caution": "Some of these results are doubtful; see the notes after them.", "values": {"refractive_index_at_long_wavelengths": 1.59, "electronic_permittivity": 2.53, "refractive_index_at_589_nm": 1.59, "refractive_index_at_589_nm_by_polarisation": {"at 36° from c": 1.52, "nearly perpendicular to the ac plane": 1.53, "at 6° from a": 1.71}, "birefringence_at_long_wavelengths": 0.14, "birefringence_at_589_nm": 0.183, "abbe_number": null, "onset_of_direct_absorption_at_1_per_μm_eV": 1.43, "onset_above_band_gap_eV": 0.01, "onset_of_direct_absorption_at_10_per_μm_eV": 2.81, "direct_absorption_at_589_nm_per_μm": 0, "efficiency_of_an_ideal_solar_cell_0.5_μm_thick_by_direct_absorption_percent": 16.7}, "structure": {"cell": {"a": 7.336, "b": 7.36, "c": 7.458, "alpha": 60.96, "beta": 61.01, "gamma": 60.45}, "sites": [["Cs", "2i", 0.3805, 0.3838, 0.3516], ["Co", "1a", 0, 0, 0], ["Co", "1c", 0, 0.5, 0], ["Co", "1d", 0.5, 0, 0], ["Sc", "1b", 0, 0, 0.5], ["F", "2i", 0.0733, 0.6794, 0.6762], ["F", "2i", 0.0836, 0.0669, 0.6748], ["F", "2i", 0.0871, 0.6808, 0.0567], ["F", "2i", 0.3217, 0.9296, 0.3089], ["F", "2i", 0.327, 0.3081, 0.9404], ["F", "2i", 0.3267, 0.9389, 0.9323]], "relaxed_in": "r²SCAN+U (U = 2.3 eV on Co)", "starting_structure": "a calculated one from the Alexandria database"}, "ground_state": {"method": "r²SCAN+U", "program": "dft", "energy_above_hull_meV_per_atom": 0, "magnetic_order": "ferrimagnetic", "kind_of_order_is_decided_in_this_method": false}, "notes_on_the_results": {"notes": ["Every transition is moved up by 0.94 eV, which makes the least direct gap 1.43 eV, as in HSE06. That is also its band gap, to within 0.02 eV.", "The transition across r²SCAN+U's least direct gap, at the zone-boundary point k = (0.5, 0, 0.5), is weak: its Kane energy 2|p|²/m is 0.01 eV, as a mean over polarisations. No transition at that point up to 3.0 eV higher has a mean Kane energy of 1 eV.", "Some polarisation reaches 1 per μm at 1.43 eV, but from 1.72 to 2.38 eV none does, and only at 4.75 eV do they all. The first polarisation lies at 17° from b and the last nearly perpendicular to the ab plane, 89° apart. In between, the strongest absorption falls back to 0.00 per μm, at 1.98 eV.", "Up to 8 eV, the mean ε₂, smoothed by 0.1 eV, has peaks of 0.73 at 1.6 eV, 0.77 at 2.8 eV, 0.43 at 6.1 eV and 0.53 at 7.0 eV.", "The mean index rises by 0.1783 from 656 to 486 nm, for an Abbe number of 3.3, which doesn't count, since the crystal absorbs at or near those wavelengths.", "Sunlight (AM1.5G) offers 31.9 mA/cm² above the band gap of 1.42 eV, of which a film 500 nm thick on a mirror, with no reflection at its front, absorbs 16.4. With only the radiative loss of a perfect absorber with that gap, a film's efficiency would be 16.7%. That is as uncertain as the absorption near the edge.", "The shift exceeds the gap that it corrects, so the strength of the absorption near the edge is uncertain. Where that absorption is strong, the index is uncertain too, even at long wavelengths. In a magnet one shift for all transitions is crude, and those within an ion's own shell, which colour many such crystals, are missing.", "A weaker band lies below the main absorption, and the onset at 1 per μm may be either's.", "The remaining notes are on the crystal's structure and ground state.", "The crystal's relaxation began in space group R-3m with 18 atoms in the primitive cell, and didn't keep that symmetry.", "The magnetic order is undecided, since the runs disagree on how the lowest states rank.", "Against the structure on which the magnetic orders were first compared, the lowest one's relaxation shifts atoms by up to 0.12 Å."]}, "run_times": {"this_property": ["HSE06 single point with band energies (18 atoms, 3×3×3 k-mesh, bands at 7 k-points, spin-polarised): 2.0 min on 16 vCPUs (Intel Xeon).", "r²SCAN+U single point with independent-particle optics (18 atoms, 392 k-points, 164 bands, k·p interpolation between the k-points, spin-polarised): 5.6 min on 16 vCPUs (Intel Xeon).", "r²SCAN+U single point with independent-particle optics (18 atoms, 392 k-points, 1 k-point for the optics, 42 empty bands, spin-polarised): 21 min on 16 vCPUs (Intel Xeon).", "Together these used 7.6 vCPU-hours."]}}